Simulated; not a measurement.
{"formula": "C12H8CdI2N2", "space_group": "C2/c", "property": "refractive index and optical absorption", "method": {"name": "r²SCAN+rVV10 by independent particles, moved to HSE06's gap, without excitons, local fields, phonons or spin–orbit coupling", "program": "dft", "known_error": "In our tests on 54 crystals with direct gaps over 1.2 eV, it missed the refractive index measured below the gap by 3% on average, while Abbe numbers were about a quarter too high, and absorption near the edge was often only half the measured."}, "notes": ["Local fields would lower the index and the absorption most for light polarised perpendicular to its chains. If p, d or f levels of I form a band edge, spin–orbit coupling mixes them, which can brighten a weak or forbidden transition, though not one that parity forbids, and can shrink the spread between polarisations.", "The onsets share the error of HSE06's gap. In our tests on 150 semiconductors to which it gave 1 to 4 eV, HSE06 missed the measured gap by 0.3 eV on average, and was up to about 1 eV too narrow in ionic ones.", "Coordinates of k are in the reciprocal axes of the conventional cell.", "The remaining notes are on the crystal's structure and ground state.", "The gap in r²SCAN+rVV10 is typically 20 to 30% too narrow, by our tests.", "With spin–orbit coupling a gap in r²SCAN+rVV10 is usually too narrow, so it needn't be nearer the real one than the gap without."], "caution": "Some of these results are doubtful; see the notes after them.", "structure": {"cell": {"a": 16.298, "b": 11.088, "c": 7.598, "beta": 104.1}, "sites": [["N", "8f", 0.0722, 0.2444, 0.3888], ["H", "8f", 0.0675, 0.1682, 0.8654], ["H", "8f", 0.1656, 0.3325, 0.5728], ["H", "8f", 0.1853, 0.0541, 0.0671], ["H", "8f", 0.2439, 0.144, 0.6936], ["Cd", "4e", 0, 0.4182, 0.25], ["C", "8f", 0.0373, 0.0839, 0.8138], ["C", "8f", 0.0387, 0.138, 0.3204], ["C", "8f", 0.0769, 0.0264, 0.3839], ["C", "8f", 0.1426, 0.2446, 0.5199], ["C", "8f", 0.1534, 0.0297, 0.5181], ["C", "8f", 0.186, 0.1389, 0.5874], ["I", "8f", 0.1136, 0.4116, 0.9819]], "relaxed_in": "r²SCAN+rVV10", "starting_structure": "a measured one from the Crystallography Open Database"}, "values": {"refractive_index_at_long_wavelengths": 1.97, "electronic_permittivity": 3.9, "refractive_index_at_589_nm": 2.07, "refractive_index_at_589_nm_by_polarisation": {"at 32° from c": 1.79, "along b": 2.09, "at 46° from a": 2.3}, "birefringence_at_long_wavelengths": 0.432, "birefringence_at_589_nm": 0.517, "abbe_number": 13, "onset_of_direct_absorption_at_1_per_μm_eV": 3.21, "onset_above_band_gap_eV": 0.17, "onset_of_direct_absorption_at_10_per_μm_eV": 3.83, "direct_absorption_at_589_nm_per_μm": 0, "efficiency_of_an_ideal_solar_cell_0.5_μm_thick_by_direct_absorption_percent": 2.9}, "ground_state": {"method": "r²SCAN+rVV10", "program": "dft", "energy_above_hull_meV_per_atom": 177, "magnetic_order": "none"}, "notes_on_the_results": {"notes": ["Every transition is moved up by 0.71 eV, which makes the least direct gap 3.07 eV, as in HSE06. The band gap in HSE06 is 3.04 eV, and without phonons nothing is absorbed between the two.", "The transition across r²SCAN+rVV10's least direct gap, at a point near k = (0.82, 0, 0.11), is weak: its Kane energy 2|p|²/m is 0.07 eV, as a mean over polarisations. The first transition at that point whose mean Kane energy is 1 eV or more lies 1.22 eV higher.", "Some polarisation reaches 1 per μm at 3.07 eV, and at 3.39 eV all of them do, a spread of 0.33 eV. The first polarisation lies at 18° from c and the last at 36° from a, 86° apart. In between, the strongest absorption falls back to 1.9 per μm, at 3.31 eV.", "Up to 10 eV, the mean ε₂, smoothed by 0.1 eV, has peaks of 5.8 at 4.4 eV, 3.2 at 5.5 eV, 4.2 at 6.9 eV and 3.6 at 8.5 eV.", "Sunlight (AM1.5G) offers 1.7 mA/cm² above the band gap of 3.04 eV, of which a film 500 nm thick on a mirror, with no reflection at its front, absorbs 1.2. With only the radiative loss of a perfect absorber with that gap, a film's efficiency would be 2.9%.", "Spin–orbit coupling, which is left out, narrows the least direct gap by 0.19 eV, and may move the onsets by as much."]}, "run_times": {"this_property": ["HSE06 single point with band energies (50 atoms, 12 k-points, bands at 5 k-points): 30 s on 32 vCPUs (AMD EPYC).", "r²SCAN+rVV10 single point with independent-particle optics (50 atoms, 30 k-points, 15-point k-mesh for the optics, 264 bands, k·p interpolation between the k-points): 61 s on 16 vCPUs (AMD EPYC).", "r²SCAN+rVV10 single point with independent-particle optics (50 atoms, 30 k-points, 1 k-point for the optics, 70 empty bands): 28 s on 16 vCPUs (AMD EPYC).", "Together these used 40 vCPU-minutes."]}}